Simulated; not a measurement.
{"formula": "Be2Si2As3P", "space_group": "C2", "property": "point defect", "of": {"defect": "Si vacancy"}, "method": {"name": "HSE06 supercell at one k-point, with the atoms held where r²SCAN left them after a search in PBEsol, and corrected for its size", "program": "VASP 6.6.1, with our DFT code for the band gap and the permittivities, and pydefect 0.10.1 for the correction", "known_error": "This sort of defect wasn't checked systematically, but donors' levels deeper than 0.1 eV were 0.3 eV from measured ones on average, and anion vacancies' 0.5 eV."}, "notes": ["Charges from +2 to −4 were calculated, in a supercell of 48 atoms whose images lie 9.9 Å apart. There, at one mean-value k-point, away from Γ, VASP relaxed 56 defect structures with PBEsol, and then, with r²SCAN, the best at each charge that the defect held. A relaxation stops, often at its first step in the second functional, once it is predicted to gain under 4 meV more in the first or 8 meV in the second, and that gain is counted. One that runs out of steps may have up to 50 meV left. The size correction (after Kumagai and Oba) uses a static permittivity of 10.3 to 10.7 by axis.", "VASP then ran HSE06 on six of the defect's structures and on the perfect cell, with the atoms held. Those are the states that were stable in r²SCAN or might become so, and the hybrid hasn't tested any other charge. The valence-band top is the perfect cell's highest level, moved by r²SCAN's step from its k-point to the true top, and the gap of 1.6 eV is HSE06's by our DFT code.", "The remaining notes are on the crystal's structure and ground state.", "The gap in r²SCAN is typically 20 to 30% too narrow, by our tests."], "caution": "Some of these results are doubtful; see the notes after them.", "values": {"host_band_gap_eV": 1.6, "stable_charges": [2, 1, 0, -2], "further_charges_may_be_stable": true, "transition_levels": [{"charges": "+2/+1", "above_valence_band_eV": 0.11, "below_conduction_band_eV": 1.49}, {"charges": "+1/0", "above_valence_band_eV": 0.61, "below_conduction_band_eV": 0.99}, {"charges": "0/-2", "above_valence_band_eV": 1.54, "below_conduction_band_eV": 0.06}]}, "structure": {"cell": {"a": 11.766, "b": 5.283, "c": 5.275, "beta": 116.52}, "sites": [["Be", "4c", 0.1219, 0, 0.8638], ["Si", "4c", 0.1232, 0.5138, 0.379], ["As", "2a", 0, 0.2419, 0], ["As", "4c", 0.25, 0.2577, 0.7682], ["P", "2b", 0, 0.7697, 0.5]], "relaxed_in": "r²SCAN", "starting_structure": "a calculated one from the Open Quantum Materials Database"}, "ground_state": {"method": "r²SCAN", "program": "our DFT code", "energy_above_hull_meV_per_atom": 4, "magnetic_order": "none"}, "notes_on_the_results": {"notes": ["As the Fermi level rises through the gap, the defect's charge goes from +2 to +1, then 0, then −2. (+2/+1) lies 0.11 eV above the valence-band top and 1.49 eV below the conduction-band bottom. (+1/0) lies 0.61 eV above the valence-band top and 0.99 eV below the conduction-band bottom. (0/−2) lies 1.54 eV above the valence-band top and 0.06 eV below the conduction-band bottom. It takes more than one electron at once (negative U), and there the charge −1 lies 0.17 eV higher.", "Counting from the valence-band top, the study from r²SCAN's energies, in the same gap, has (+2/+1) at 0.13 eV; (+1/0) at 0.62 eV; (0/−2) at 1.42 eV. Not all of that study's levels are settled.", "At a charge of −2, with two unpaired electrons and 57% of the atoms' spin on two As and one P, its nearest P (at first 2.27 Å away) moves about 0.05 Å outwards, and its 3 nearest As (at first 2.35 Å away) move about 0.2 Å inwards. At a charge of 0, one As atom nearby moves 2.1 Å, into the empty site, and then has 1 P at 2.37 Å and 2 As at 2.49 Å. At a charge of +1, with one unpaired electron and 42% of the atoms' spin on one Si, one As atom nearby moves 2.0 Å, into the empty site, and then has 1 P at 2.38 Å and 2 As at 2.48 Å. At a charge of +2, one As atom nearby moves 2.0 Å, into the empty site, and then has 1 P at 2.39 Å and 2 As at 2.47 Å.", "At a charge of −2 or above, the vacancy's holes can bond the anions around it in many ways. So further starting structures brought those anions together, or moved one towards the empty site. The most promising new structures, if any, were also relaxed in r²SCAN, and count where it finds them clearly lower. A still lower one isn't ruled out. That near the valence-band top, and at so high a charge, (+2/+1) may not lie in the gap at all, given the error of the correction for the cell's size. That near the conduction-band bottom, and at so high a charge, (0/−2) may not lie in the gap at all, given the error of the correction for the cell's size.", "Each charge's spin was chosen at a k-point that splits degenerate levels, and in PBEsol unless another came close there, so a higher one may be the true one. At a charge of 0, +1 and +2 it has in effect become As on Si's site beside a vacancy of As. No barrier to that change was calculated, so a plain vacancy may persist, with other levels. Only the nearest neighbours are listed, so longer bonds may be left out.", "The study in r²SCAN has these doubts, which the hybrid hasn't tested. With the Fermi level at the conduction-band bottom, Be on Si's site and a distant vacancy of Be together cost 2.1 eV less, so there this vacancy may turn into such a pair."]}, "run_times": {"this_property": ["Our DFT code, r²SCAN single point (8 atoms, 60 k-points): 9 s on 4 vCPUs (AMD EPYC).", "Our DFT code, HSE06 single point with band energies, 2 runs (8 atoms, 5×5×5 k-mesh, bands at 1 k-point): 63 to 67 s each on 16 vCPUs (AMD EPYC).", "Our DFT code, r²SCAN single point with band energies (8 atoms, 128 k-points, bands at 4 k-points): 13 s on 4 vCPUs (AMD EPYC).", "Our DFT code, r²SCAN DFPT Γ-point phonons, permittivity and Born charges with their ground state (8 atoms, 147 k-points, 9×9×9 k-mesh for the density and further k-points of its own for the field's response): 96 s on 16 vCPUs (AMD EPYC).", "pydefect, finite-size charge corrections, 57 runs: 2 to 3 s each on 4 vCPUs, summing to 2.0 min.", "Its runs, timed or not, include those on the perfect crystal, and the semilocal search for the defect's structures."]}}